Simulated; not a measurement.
{"formula": "Fr2BiCuCl6", "space_group": "Fm-3m", "property": "refractive index and optical absorption", "method": {"name": "r²SCAN with spin–orbit coupling, by independent particles, with the shift that would give HSE06's gap without the coupling, and without excitons, local fields or phonons", "program": "dft", "known_error": "In our tests it missed 15 measured gaps of compounds of Tl, Pb or Bi by 0.4 eV on average, mostly too low, and eight refractive indices were 4% too high."}, "notes": ["Each transition is smeared by 0.1 eV, which limits how well an onset is placed.", "The remaining notes are on the crystal's structure and ground state.", "Nearly all the compounds of Fr from which the hull is built are copies of like elements' compounds, so a missing competing phase is likelier than usual.", "r²SCAN binds monovalent Cu in halides too weakly against divalent Cu and the metal, by 0.3 to 0.5 eV for each Cu atom in our tests against measurement. So it makes the real CuCl, CuBr and CuI unstable, and halides with less Cu too stable.", "r²SCAN+rVV10 puts Cu's and Ag's filled d levels too high, so such a compound's gap is typically 1 to 2 eV too narrow, and can close.", "With spin–orbit coupling a gap in r²SCAN+rVV10 is usually too narrow, so it needn't be nearer the real one than the gap without."], "caution": "Some of these results are doubtful; see the notes after them.", "structure": {"cell": {"a": 10.466}, "sites": [["Fr", "8c", 0.25, 0.25, 0.25], ["Bi", "4a", 0, 0, 0], ["Cu", "4b", 0.5, 0.5, 0.5], ["Cl", "24e", 0.2606, 0, 0]], "relaxed_in": "r²SCAN+rVV10", "starting_structure": "a guess, made by putting other elements into another crystal's structure, with its cell estimated from like compounds, by learned potentials and a fit to DFT's volumes"}, "values": {"refractive_index_at_long_wavelengths": 2.24, "electronic_permittivity": 5.03, "refractive_index_at_589_nm": 2.64, "abbe_number": null, "onset_of_direct_absorption_at_1_per_μm_eV": 2.37, "onset_above_band_gap_eV": 0.62, "onset_of_direct_absorption_at_10_per_μm_eV": 2.55, "direct_absorption_at_589_nm_per_μm": 0, "efficiency_of_an_ideal_solar_cell_0.5_μm_thick_by_direct_absorption_percent": 10.1}, "ground_state": {"method": "r²SCAN+rVV10", "program": "dft", "energy_above_hull_meV_per_atom": 4, "magnetic_order": "none"}, "notes_on_the_results": {"notes": ["Every transition is moved up by 1.20 eV, which without the coupling would make the least direct gap 3.15 eV, as in HSE06. The coupling narrows r²SCAN's least direct gap by 0.78 eV, to 1.17 eV, which the shift makes 2.37 eV. It narrows r²SCAN's band gap by 0.35 eV, and the same change turns the 2.10 eV in HSE06 into 1.75 eV.", "Up to 9 eV, the mean ε₂, smoothed by 0.1 eV, has 5 peaks, of which the lowest in energy and the most prominent are 11 at 2.9 eV, 3.9 at 4.9 eV, 3.5 at 6.6 eV and 2.5 at 8.3 eV.", "The index rises by 0.9120 from 656 to 486 nm, for an Abbe number of 1.8, which doesn't count, since the crystal absorbs at or near those wavelengths.", "Sunlight (AM1.5G) offers 21.0 mA/cm² above the band gap of 1.75 eV, of which a film 500 nm thick on a mirror, with no reflection at its front, absorbs 7.7 by direct transitions. With only the radiative loss of a perfect absorber with that gap, a film's efficiency would be 10.1%. With so indirect a gap a real film also absorbs with a phonon's help, as silicon does, and could be far more efficient. That is as uncertain as the absorption near the edge.", "Without the coupling, by the same functional and shift, absorption would reach 1 per μm at 3.15 eV, which is 1.05 eV above its band gap of 2.10 eV; the index at 589 nm would be 2.29; a film's efficiency would be 1.9%.", "The shift exceeds the unshifted direct gap with the coupling, so the strength of the absorption near the edge is uncertain.", "HSE06's own gap with the coupling is 1.57 eV, where this spectrum takes 1.75."]}, "run_times": {"this_property": ["r²SCAN single point, 2 runs (10 atoms): 8 s (3×3×3 k-mesh) and 8 s (5×5×5 k-mesh) on 4 vCPUs.", "r²SCAN single point with band energies, 2 runs (10 atoms, 3×3×3 k-mesh): 9 s (bands at 6 k-points) and 17 s (bands at 22 k-points) on 4 vCPUs (Intel Xeon).", "HSE06 single point (10 atoms, 4×4×4 k-mesh): 19 s on 16 vCPUs (Intel Xeon).", "r²SCAN+SOC single point with band energies (10 atoms, 3×3×3 k-mesh, with a search for the band edges over many further k-points): 50 s on 16 vCPUs (Intel Xeon).", "r²SCAN+SOC single point with independent-particle optics (10 atoms, 5×5×5 k-mesh, 25×25×25 k-mesh for the optics, 104 empty bands): 24 min on 32 vCPUs (Intel Xeon).", "r²SCAN single point with independent-particle optics (10 atoms, 5×5×5 k-mesh, 25×25×25 k-mesh for the optics, 52 empty bands): 4.3 min on 16 vCPUs (Intel Xeon).", "r²SCAN single point with independent-particle optics (10 atoms, 4×4×4 k-mesh, 52 empty bands, k·p interpolation between the k-points): 59 s on 4 vCPUs (AMD EPYC).", "Together these used 14 vCPU-hours."]}}